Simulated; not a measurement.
{"formula": "K3IrF8", "space_group": "I4/mmm", "property": "relaxed structure and formation energy", "method": {"name": "r²SCAN", "program": "our DFT code", "known_error": "On oxides and halides in our tests, it missed measured formation enthalpies by 0.07 eV per atom and volumes by 1% on average. Its competing phases and elements may have used any of our builds. Put on one zero, their energies agreed within 0.13 meV per atom in nine of ten, but about one magnetic run in fifty ended in another state."}, "notes": ["A learned potential took the relaxation's first steps, and DFT finished it. No distortion of lower symmetry was looked for, except any that an order of spins or orbitals brings, so the crystal may be unstable against one.", "The values with spin–orbit coupling rest on a further run, with no atom moved. All the others leave it out. In our tests on six compounds, our DFT code and VASP differed by 0.01 eV per atom on average in the coupling's effect on the formation energy.", "The hull is built from a list of measured and predicted phases of these elements, in the same method. Most of those were relaxed by a learned potential and then loosely by DFT, which in a few left the potential's cell as it was.", "In our tests the cohesive energies of 22 transition metals missed by 0.4 eV per atom on average, and a compound carries its elements' errors in proportion.", "A label such as K1 counts that element's sites, in the structure's order.", "The formation energy is relative to bcc K, fcc Ir and F₂ molecules.", "Our list of phases has no other structure of this formula, so none was compared.", "In our tests on compounds of Rh, Ir, Pd, Pt or Au with oxygen or a halogen, the gap in r²SCAN was typically 30 to 50% narrower than HSE06's, which may itself be too wide."], "structure": {"cell": {"a": 5.787, "c": 11.235}, "sites": [["K", "2a", 0, 0, 0], ["K", "4d", 0, 0.5, 0.25], ["Ir", "2b", 0, 0, 0.5], ["F", "16m", 0.2007, 0.2007, 0.3967]], "relaxed_in": "r²SCAN", "before_relaxation": {"source": "a calculated one from the Alexandria database", "space_group": "I4/mmm", "cell": {"a": 5.888, "c": 11.407}, "sites": [["K", "2a", 0, 0, 0], ["K", "4d", 0, 0.5, 0.25], ["Ir", "2b", 0, 0, 0.5], ["F", "16m", 0.2003, 0.2003, 0.3967]]}}, "values": {"formation_energy_eV_per_atom": -2.371, "energy_above_hull_meV_per_atom": 31, "cohesive_energy_eV_per_atom": 3.76, "band_gap_eV": 2.97, "gap_is_direct": true, "least_direct_gap_eV": 2.97, "density_g_per_cm3": 4.07, "volume_Å3_per_atom": 15.68, "magnetic_order": "none", "formation_energy_with_spin_orbit_eV_per_atom": -2.388, "band_gap_with_spin_orbit_eV": 2.95, "least_direct_gap_with_spin_orbit_eV": 2.95, "dimensions_of_bonding": 3, "is_polar": false, "nearest_neighbours_Å": {"Ir–F": 2.01, "K–F": 2.66}, "neighbours": {"K1": "8 F at 2.71 Å [distorted KF₈ cube]", "K2": "8 F at 2.66 Å [distorted KF₈ cube]", "Ir": "8 F at 2.01 Å [IrF₈ cube]", "F": "1 Ir at 2.01 Å and 3 K (2 at 2.66 and 1 at 2.71 Å)"}, "lowest_mixture_of_other_formulas": [{"formula": "KIrF6", "space_group": "R-3", "share_of_atoms": 0.667, "formation_energy_eV_per_atom": -2.138, "structure_is_by_analogy": true}, {"formula": "KF", "space_group": "Fm-3m", "share_of_atoms": 0.333, "formation_energy_eV_per_atom": -2.929, "structure_is_from": "the Materials Project"}], "energy_above_that_mixture_meV_per_atom": 31}, "notes_on_the_results": {"notes": ["No moments survive from a start with parallel spins.", "The band gap is direct, at the zone-boundary point k = (0.5, 0.5, 0). The valence bands are as high at the zone-boundary point k = (0.5, 0.5, 0.5), to within 0.01 eV. Here k is in the reciprocal axes of the conventional cell."]}, "run_times": {"relaxation_and_ground_state": ["The learned potential PET-MAD, first guess at the structure, which DFT may not use (12 atoms): 11 s on 4 vCPUs (Intel Xeon).", "Our DFT code, r²SCAN single point, 3 runs (12 atoms): from 5 s (32 k-points) to 18 s (200 k-points) on 4 vCPUs (Intel Xeon), summing to 36 s.", "Our DFT code, r²SCAN relaxation (12 atoms, 75 k-points, 4 steps): 14 s on 4 vCPUs (Intel Xeon).", "Our DFT code, r²SCAN single point with band energies, 3 runs (12 atoms, 75 k-points): from 11 s (bands at 10 k-points) to 18 s (bands at 34 k-points) on 4 vCPUs (Intel Xeon), summing to 44 s.", "Our DFT code, r²SCAN+SOC single point with band energies (12 atoms, 32 k-points, bands at 10 k-points): 13 s on 4 vCPUs (Intel Xeon).", "Together these used 7.9 vCPU-minutes."]}}